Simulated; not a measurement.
{"formula": "Ge0.889Sn0.111", "space_group": "Fd-3m", "property": "random alloy", "of": {"alloy": "Ge1-xSnx", "x": 0.111}, "method": {"name": "r²SCAN on a special quasirandom cell of 90 atoms, at 0 K and without the entropy of mixing; the gap is HSE06's without spin–orbit coupling, self-consistent on one k-point, plus what a dense mesh adds in the end members, and with degenerate band edges averaged", "program": "The DFT code, and icet 4.0 for the arrangement", "known_error": "In our tests on 14 alloys of tetrahedral semiconductors, the gap (with spin–orbit coupling, where that was calculated) was on average 0.2 eV narrower than the measured one (mostly at low temperature); and outside the nitrides the bowing was on average 0.1 eV off, and usually too small."}, "notes": ["Sn's gap counts as negative, since its bands are inverted.", "The distances are means over each shared site's 4 nearest atoms.", "Our list of phases has no other structure of this formula, so none was compared."], "structure": {"origin_choice": 2, "cell": {"a": 5.777}, "sites": [[{"Ge": 0.889, "Sn": 0.111}, "8a", 0.125, 0.125, 0.125]], "relaxed_in": "r²SCAN", "starting_structure": "one between the relaxed Ge and Sn, both begun in the structure of Ge, which is a measured one from the Crystallography Open Database"}, "values": {"band_gap_eV": 0.4, "band_gap_with_spin_orbit_eV": 0.29, "gap_type": "direct", "valence_top_at": "Γ", "conduction_bottom_at": "Γ", "gaps_to_the_conduction_edge_at_other_points_eV": {"L": 0.62}, "bowing_at_this_x_eV": 2.41, "end_members_gaps_in_this_structure_eV": {"Ge": 0.77, "Sn": -0.41}, "mixing_energy_meV_per_atom": 25.3, "interaction_parameter_eV_per_shared_site": 0.256, "formation_energy_eV_per_atom": 0.025, "density_g_per_cm3": 5.36, "volume_Å3_per_atom": 24.1, "volume_above_vegards_law_percent": 0.3, "mean_nearest_neighbour_distances_Å": {"Ge–Ge": 2.47, "Ge–Sn": 2.61, "Sn–Sn": 2.75}}, "ground_state": {"method": "r²SCAN", "program": "dft", "energy_above_hull_meV_per_atom": 25}, "notes_on_the_results": {"notes": ["In our test HSE06 put germanium's Γ valley 0.14 eV too low against its L valley, so in such alloys the gap turns direct too soon.", "The gap with spin–orbit coupling is HSE06's, less the 0.11 eV by which the coupling raises the valence top in r²SCAN in this cell.", "The structure is the supercell's average, in Ge's symmetry, and the atoms lie up to 0.23 Å from its sites. A learned potential took the relaxation's first steps, and DFT finished it.", "The formation energy is relative to diamond Ge and grey Sn."]}, "run_times": {"this_property": ["r²SCAN single point, 5 runs (2 atoms): from 1 s (9×9×9 k-mesh) to 9 s (360 k-points) on 4 vCPUs, summing to 22 s.", "r²SCAN relaxation, 3 runs (2 atoms): from 2 s (7×7×7 k-mesh, 4 steps) to 13 s (14×14×14 k-mesh, 2 steps) on 4 vCPUs, summing to 19 s.", "r²SCAN relaxation (90 atoms, 2×2×2 k-mesh, 4 steps): 8.8 min on 16 vCPUs (AMD EPYC).", "r²SCAN single point with band energies, 9 runs (2 atoms): from 1 s (9×9×9 k-mesh, bands at 9 k-points) to 4 s (45 k-points, bands at 3 k-points) on 4 vCPUs, summing to 26 s.", "r²SCAN single point with band energies (90 atoms, 1 k-point, bands at 5 k-points): 3.0 min on 16 vCPUs (AMD EPYC).", "The learned potential PET-MAD, relaxations of the shaken end members, with the choice of their supercell (90 atoms): 69 s on 4 vCPUs (AMD EPYC).", "HSE06 single point with band energies, 4 runs (2 atoms, bands at 3 k-points): from 14 s (45 k-points) to 18 s (6×6×6 k-mesh) on 16 vCPUs (AMD EPYC), summing to 64 s.", "icet and the learned potential PET-MAD, search for a special quasirandom structure, and its relaxation to start DFT from (90 atoms): 61 s on 4 vCPUs (AMD EPYC).", "r²SCAN+SOC single point with band energies, 2 runs (2 atoms, 45 k-points, bands at 3 k-points): 10 to 14 s each on 4 vCPUs (AMD EPYC).", "r²SCAN+SOC single point with band energies (90 atoms, 1 k-point, bands at 1 k-point): 1.8 h on 16 vCPUs (AMD EPYC).", "HSE06 single point with unfolded bands (90 atoms, 1 k-point, bands at 2 k-points): 30 min on 32 vCPUs (Intel Xeon).", "Together these used 48 vCPU-hours.", "Its runs, timed or not, include those on its pure end members."]}}